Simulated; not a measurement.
{"formula": "Ag4P2S7", "space_group": "C2/c", "property": "point defect", "of": {"defect": "O on S's site", "site": ["S", "4e", 0, -0.0024, 0.25]}, "method": {"name": "HSE06 supercell at one k-point, with the atoms held where r²SCAN left them after a search in PBEsol, and corrected for its size", "program": "VASP 6.6.1, with our DFT code for the band gap and the permittivities, and pydefect 0.10.1 for the correction"}, "notes": ["An electron that might trap itself beside it wasn't sought. Only the nearest neighbours are listed, so longer bonds may be left out.", "The remaining notes are on the crystal's structure and ground state.", "r²SCAN puts Cu's and Ag's filled d levels too high, so such a compound's gap is typically 0.6 to 1.1 eV too narrow, and can close."], "caution": "Some of these results are doubtful; see the notes after them.", "values": {"host_band_gap_eV": 2.9, "stable_charges": null, "transition_levels": [{"charges": "0/-2", "above_valence_band_eV": null, "below_conduction_band_eV": null}]}, "structure": {"cell": {"a": 10.881, "b": 6.547, "c": 16.333, "beta": 106.73}, "sites": [["Ag", "8f", 0.0394, 0.2153, 0.0538], ["Ag", "8f", 0.2421, 0.2084, 0.662], ["P", "8f", 0.1088, 0.1779, 0.8567], ["S", "4e", 0, -0.0024, 0.25], ["S", "8f", 0.0047, 0.3654, 0.5993], ["S", "8f", 0.1731, 0.064, 0.4359], ["S", "8f", 0.2439, 0.1786, 0.1766]], "relaxed_in": "r²SCAN", "starting_structure": "a measured one from the Crystallography Open Database"}, "ground_state": {"method": "r²SCAN", "program": "our DFT code", "energy_above_hull_meV_per_atom": 0, "magnetic_order": "none"}, "notes_on_the_results": {"notes": ["Charges from +2 to −2 were calculated, in a supercell of 78 atoms whose images lie 10.9 Å apart. There, at one mean-value k-point, away from Γ, VASP relaxed 19 defect structures with PBEsol, and then, with r²SCAN, the best at each charge that the defect held. A relaxation stops, often at its first step in the second functional, once it is predicted to gain under 4 meV more in the first or 8 meV in the second, and that gain is counted. One that runs out of steps may have up to 50 meV left. The size correction (after Kumagai and Oba) uses a static permittivity of 8.6 to 11.7 by axis. Of three sites it is on the one that is lowest at a charge of 0, by 0.65 and 0.90 eV in PBEsol. Its other charges were started only there, and on another site its levels may differ. Of the four sites that S has, only three were calculated.", "VASP then ran HSE06 on three of the defect's structures and on the perfect cell, with the atoms held. Those are the states that were stable in r²SCAN or might become so, and the hybrid hasn't tested any other charge. The valence-band top is the perfect cell's highest level, moved by r²SCAN's step from its k-point to the true top, and the gap of 2.9 eV is HSE06's by our DFT code.", "The study in r²SCAN has these doubts. At a charge of −2, but for the move of the conduction-band bottom to HSE06's, electrons are bound hardly more deeply than in the perfect crystal, if at all, and may lie on the host. So that charge isn't counted. Whether a charge more negative than 0 is stable isn't known, since that turns on an energy that this method can't give. The hybrid ran only on its structures, so a level beside a charge of −2 isn't settled here either.", "As the Fermi level rises through the gap, the defect's charge seems to go from 0 to −2. (0/−2) isn't settled, and came out 2.33 eV above the valence-band top and 0.57 eV below the conduction-band bottom. It takes more than one electron at once (negative U), and there the charge −1 lies 0.33 eV higher. No positive state was found to be stable in the gap.", "Counting from the valence-band top, the study from r²SCAN's energies, in the same gap, has (0/−2) at 2.21 eV. Not all of that study's levels are settled.", "At a charge of 0, it has 2 P at 1.63 Å, where S had 2 P at 2.14 Å, and lies 0.7 Å off the site. At a charge of −2, it has 1 P at 1.48 Å, where S had 2 P at 2.14 Å (of which 1 P is now 3.52 Å away), and lies 0.6 Å off the site, and one P atom has moved 1.4 Å away from the defect's site.", "HSE06 often makes so wide a gap too narrow, by a few tenths of an eV or, in the widest, by over 2 eV, so levels may lie further from one edge or both than is given, and one just inside the true gap may be missed."], "on_the_method": {"known_error": "This sort of defect wasn't checked systematically, but donors' levels deeper than 0.1 eV were 0.3 eV from measured ones on average, and anion vacancies' 0.5 eV."}}, "run_times": {"this_property": ["Our DFT code, r²SCAN single point (26 atoms, 15 k-points): 15 s on 4 vCPUs (AMD EPYC).", "Our DFT code, HSE06 single point with band energies (26 atoms, 15 k-points, bands at 2 k-points): 4.5 min on 16 vCPUs (AMD EPYC).", "Our DFT code, r²SCAN single point with band energies (26 atoms, 36 k-points, bands at 4 k-points): 11 s on 16 vCPUs (AMD EPYC).", "Our DFT code, r²SCAN DFPT Γ-point phonons, permittivity and Born charges with their ground state (26 atoms, 32 k-points, further k-points of its own for the field's response): 2.5 min on 16 vCPUs (AMD EPYC).", "pydefect, finite-size charge corrections, 18 runs: 2 to 4 s each on 4 vCPUs, summing to 46 s.", "Its runs, timed or not, include those on the perfect crystal, and the semilocal search for the defect's structures."]}}